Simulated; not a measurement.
{"formula": "SrMn2As2", "space_group": "I4/mmm", "property": "dielectric response", "method": {"name": "r²SCAN finite displacements for the vibrations and the Born charges, by forces and Berry phases, and HSE06 perturbation theory for the electronic permittivity, at 0 K, in its magnetic order", "program": "dft", "known_error": "In our tests of this method on magnetic insulators in which HSE06 gave a value, most of them with a U, the electronic permittivity was typically 5% from the measured one (12 crystals, whose mean errors reached 10%), and the static one typically 7% (15, many measured at room temperature, whose mean errors reached 21%)."}, "notes": ["Perturbation theory here doesn't take r²SCAN with spin, so the electronic permittivity is HSE06's, on the same structure.", "The indices and the reflectance, at normal incidence, hold well below the gap and above the vibrations, and the polarisability is by Clausius and Mossotti's relation. A single permittivity is a mean over directions, and the single index and the reflectance follow from the mean electronic permittivity. The principal indices are listed lowest first, and the birefringence is their spread.", "Tensors have x along a and y in the plane of a and b, and a Born tensor is that of the atom at its site's listed position, with a row for each direction of the field.", "The listed frequencies are harmonic, at Γ and transverse, with each degenerate set given once. Stability away from Γ wasn't calculated.", "The remaining notes are on the crystal's structure and ground state.", "r²SCAN can choose the wrong magnetic order, or give one to a crystal that really has none."], "caution": "Some of these results are doubtful; see the notes after them.", "values": {"static_permittivity": 21.6, "electronic_permittivity": 10.2, "ionic_permittivity": 11.4, "refractive_index": 3.19, "principal_refractive_indices": [3.185, 3.185, 3.198], "birefringence": 0.013, "reflectance_below_the_gap": 0.273, "electronic_polarisability_Å3_per_formula_unit": 19.6, "static_permittivity_tensor": [[21.8, 0, 0], [0, 21.8, 0], [0, 0, 21.3]], "electronic_permittivity_tensor": [[10.1, 0, 0], [0, 10.1, 0], [0, 0, 10.2]], "born_charges_e": [{"site": "Sr", "mean": 3.15, "tensor": [[2.87, 0, 0], [0, 2.87, 0], [0, 0, 3.71]]}, {"site": "Mn", "mean": 0.96, "tensor": [[1.35, 0, 0], [0, 1.35, 0], [0, 0, 0.18]]}, {"site": "As", "mean": -2.53, "tensor": [[-2.78, 0, 0], [0, -2.78, 0], [0, 0, -2.04]]}], "infrared_active_frequencies_cm-1": [74, 98, 215, 244], "permittivity_that_each_adds": [6.07, 3.59, 1.67, 0.1], "other_optical_frequencies_cm-1": [113, 162, 183, 229], "highest_polar_longitudinal_frequency_cm-1": 248}, "structure": {"cell": {"a": 4.085, "c": 13.083}, "sites": [["Sr", "2a", 0, 0, 0], ["Mn", "4d", 0, 0.5, 0.25], ["As", "4e", 0, 0, 0.3651]], "relaxed_in": "r²SCAN", "starting_structure": "a calculated one from the Open Quantum Materials Database"}, "ground_state": {"method": "r²SCAN", "program": "dft", "energy_above_hull_meV_per_atom": 0, "magnetic_order": "antiferromagnetic"}, "notes_on_the_results": {"notes": ["Of the 11.4 that the ions add to the mean permittivity, 6.07 comes from the vibration at 74 cm⁻¹ (kinetic energy 75% Sr, 13% Mn and 12% As), 3.59 from that at 98 cm⁻¹ (74% Sr and 19% As) and 1.67 from that at 215 cm⁻¹ (55% Mn and 45% As). The polar vibrations' mean frequency, weighted by what each adds and taken over inverse squares, is 86 cm⁻¹.", "The lowest optical vibration's kinetic energy is 75% Sr, 13% Mn and 12% As, and the highest one's 62% Mn and 38% As.", "Where the gap without exact exchange is narrow or closed, as it is here, HSE06's electronic permittivity can be far off.", "Whether it has a gap depends on its magnetic state, since it is a metal in at least one other that was tried.", "The structure's symmetry forbids piezoelectricity.", "For comparison, the crystal was relaxed again and calculated wholly in PBEsol, with a U of 3.9 eV on Mn. Its volume there is 2.5% larger. Its gap on the k-mesh is then 0.51 eV. That gives a mean electronic permittivity of 12.48 and a static one of 27.2, with the lowest vibration at 67 cm⁻¹. That relaxation, and any run in PBEsol with phonons or Berry phases, count in this record's times, but not in its values.", "The remaining notes are on the crystal's structure and ground state.", "Without a U, the gap in r²SCAN of a compound with moments on an open d shell can be several times too narrow."]}, "run_times": {"this_property": ["r²SCAN finite-difference Γ-point phonons with their ground state (5 atoms, 243 k-points, spin-polarised): 55 s on 16 vCPUs (AMD EPYC).", "r²SCAN single point with Berry-phase polarisation, 5 runs (5 atoms, 9×9×9 k-mesh, spin-polarised): 25 to 41 s each on 4 vCPUs (AMD EPYC), summing to 3.1 min.", "r²SCAN single point with Berry-phase polarisation, 3 runs (5 atoms, 9×9×9 k-mesh, spin-polarised): 20 to 27 s each on 16 vCPUs (AMD EPYC), summing to 68 s.", "HSE06 single point (5 atoms, 72 k-points, spin-polarised): 22 s on 16 vCPUs (AMD EPYC).", "HSE06 DFPT permittivity and Born charges with their ground state (5 atoms, 72 k-points, 864-point k-mesh for the field's response in a reduced basis, 2,048-point k-mesh for the sum of the electric susceptibility, 18-point k-mesh for the exact exchange in that response, spin-polarised): 9.2 min on 32 vCPUs (AMD EPYC).", "PBEsol+U single point, 3 runs (5 atoms, spin-polarised): from 7 s (100 k-points) to 13 s (512 k-points) on 4 vCPUs (AMD EPYC), summing to 32 s.", "PBEsol+U relaxation (5 atoms, 147 k-points, spin-polarised, 5 steps): 13 s on 4 vCPUs (AMD EPYC).", "PBEsol+U single point with band energies, 4 runs (5 atoms, 400 k-points, spin-polarised): from 11 s (bands at 11 k-points) to 22 s (bands at 112 k-points) on 4 vCPUs (AMD EPYC), summing to 59 s.", "PBEsol+U DFPT Γ-point phonons, permittivity and Born charges with their ground state (5 atoms, 243 k-points, 576-point k-mesh for the density and further k-points of its own for the field's response, spin-polarised): 47 s on 16 vCPUs (AMD EPYC).", "Together these used 6.1 vCPU-hours."]}}